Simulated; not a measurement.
{"formula": "Cs4TlSbCl12", "space_group": "I4_1/amd", "property": "electric field gradients and quadrupole couplings", "method": {"name": "r²SCAN+rVV10", "program": "dft", "known_error": "In our tests on 74 crystals, 83 quadrupole couplings of various elements lay typically 10% from the measured ones, and within 25% four times in five, though small ones can be far off."}, "notes": ["The gradients are for atoms at rest. Vzz is the tensor's principal value of largest size. A coupling is the size of eQVzz/h, for the isotope's tabulated quadrupole moment Q (Stone, IAEA, INDC(NDS)-0833, 2021). A site's number counts its element's sites in the structure's order.", "Spin–orbit coupling is left out, which can move the gradients at and beside Tl and Sb. In our tests it moved some heavy elements' by next to nothing, and Bi's in Bi₂Se₃ by over half.", "We haven't compared a gradient at Tl with measurement, so the known error doesn't cover it.", "The remaining notes are on the crystal's structure and ground state.", "The gap of a halide in r²SCAN+rVV10 is typically 25 to 35% too narrow, by our tests."], "caution": "The crystal's structure or ground state is in some doubt; see the notes after the results.", "structure": {"origin_choice": 2, "cell": {"a": 10.295, "c": 20.681}, "sites": [["Cs", "16f", 0.2282, 0, 0], ["Tl", "4a", 0, 0.75, 0.125], ["Sb", "4b", 0, 0.25, 0.375], ["Cl", "8e", 0, 0.25, 0.2591], ["Cl", "8e", 0, 0.25, 0.7494], ["Cl", "16h", 0, -0.0036, 0.871], ["Cl", "16h", 0, 0.0173, 0.3762]], "relaxed_in": "r²SCAN+rVV10", "starting_structure": "a calculated one from the Materials Project"}, "values": {"sites": {"Cs": {"Vzz_1e21_V_per_m2": -3.22, "asymmetry": 0.16, "isotope": "133Cs", "quadrupole_coupling_size_MHz": 0.267, "highest_NQR_line_MHz": 0.057}, "Tl": {"Vzz_1e21_V_per_m2": -1.49, "asymmetry": 0.0}, "Sb": {"Vzz_1e21_V_per_m2": 0.196, "asymmetry": 0.0, "isotope": "121Sb", "quadrupole_coupling_size_MHz": 2.57, "highest_NQR_line_MHz": 0.772}, "Cl1": {"Vzz_1e21_V_per_m2": 23.8, "asymmetry": 0.0, "Vzz_axis": "along c (towards a neighbouring Sb)", "isotope": "35Cl", "quadrupole_coupling_size_MHz": 46.9, "highest_NQR_line_MHz": 23.5}, "Cl2": {"Vzz_1e21_V_per_m2": 12.3, "asymmetry": 0.01, "Vzz_axis": "along c (towards a neighbouring Tl)", "isotope": "35Cl", "quadrupole_coupling_size_MHz": 24.3, "highest_NQR_line_MHz": 12.2}, "Cl3": {"Vzz_1e21_V_per_m2": 12.1, "asymmetry": 0.03, "Vzz_axis": "at right angles to c (towards a neighbouring Tl)", "isotope": "35Cl", "quadrupole_coupling_size_MHz": 24.0, "highest_NQR_line_MHz": 12.0}, "Cl4": {"Vzz_1e21_V_per_m2": 23.8, "asymmetry": 0.01, "Vzz_axis": "at right angles to c (towards a neighbouring Sb)", "isotope": "35Cl", "quadrupole_coupling_size_MHz": 47.1, "highest_NQR_line_MHz": 23.5}}}, "ground_state": {"method": "r²SCAN+rVV10", "program": "dft", "energy_above_hull_meV_per_atom": 0, "magnetic_order": "none"}, "notes_on_the_results": {"notes": ["By Löwdin's projections, Cl1's p orbital along the axis of Vzz holds 1.51 electrons, and the two across it 1.90 each on average; Cl2's p orbital along the axis of Vzz holds 1.68 electrons, and the two across it 1.86 each on average; Cl4's p orbital along the axis of Vzz holds 1.50 electrons, and the two across it 1.90 each on average. These counts move charge from anions to cations, so they compare only between sites with like neighbours, and to about 0.03 electron. In our tests such counts followed large changes of a gradient, but not always those of about 10%.", "The remaining notes are on the crystal's structure and ground state.", "Learned potentials relaxed some other structures of this formula and put them higher, and DFT didn't calculate them, so one may still be lower."]}, "run_times": {"this_property": ["r²SCAN+rVV10 single point with electric field gradients (36 atoms, 36 k-points): 25 s on 16 vCPUs (AMD EPYC).", "r²SCAN+rVV10 single point (36 atoms, 36 k-points): 36 s on 16 vCPUs (AMD EPYC).", "Together these used 16 vCPU-minutes."]}}